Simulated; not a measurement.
{"property": "adsorption energy", "adsorbate": "MgCp2", "adsorbate_name": "bis(cyclopentadienyl)magnesium", "adsorbate_formula": "C10H10Mg", "surface": "a free monolayer of WSe₂", "series": ["Adsorption of the compounds MCp2 on a free monolayer of WSe₂, changing the central atom M", "Adsorption of MgCp2 on layered materials, changing the material"], "definition": "The energy of the slab with one adsorbate, less those of the relaxed clean slab and the free adsorbate, so that a negative one means binding. It has no zero-point, thermal or spin–orbit term.", "method": "Plane-wave PAW DFT, with a dipole correction and Gaussian smearing of 0.01 eV, extrapolated to none. r²SCAN+rVV10 relaxed the slabs at a cutoff of 570 eV with a shifted 2×2 mesh. rev-vdW-DF2, RPBE-D3, HSE06-D3 and ωB97M-V are self-consistent single points on those structures, at 510 eV (570 for ωB97M-V). D3 is the dftd3 library's, with zero damping for RPBE and Becke–Johnson damping for HSE06. The free adsorbate is in a box, at Γ, relaxed from a conformer that the learned potential OrbMol chose. The DFT code's cutoffs are the middle of a smooth edge, and its single points have its search for lower electronic states. The slab's runs have no spin, and that with the adsorbate was tested for a magnetic state.", "slab": "The sheet has the bulk crystal's lattice, and one atom is held so that it can't drift. Its cell has 32 Se and 16 W, and one adsorbate on one side, which is 0.66 per nm².", "search": "The learned potential PET-MAD with D3 and another learned potential proposed poses from 240 starts and 48 further moves. DFT took a few steps in 14 trials, and went on to relax 3. The search was for the whole molecule, and didn't look for its reactions, whose products may lie much lower. A further search with PET-MAD, from 80 more starts, let the molecule's ligands slip on its metal, and DFT's trials include its best whole poses. Starts were put in contact, so a barrier may lie between the gas and a structure here.", "known_errors": "Against 9 measured energies of hydrocarbons, N₂ and CO on graphite or graphene, r²SCAN+rVV10 passed our check. It missed them by 0.01 eV on average (3% of their mean), and changes between like cases by 0.02 eV (7%). The other methods' errors in the energies were 6% in rev-vdW-DF2 and 6% in RPBE-D3. None of those adsorbates had Mg, so this case counts as unchecked. In 76 adsorptions of molecules on silicon and, less often, its oxide and nitride, mostly weak ones, the mean differences from our values corrected to CCSD(T) were 8% (0.05 eV) for r²SCAN+rVV10, 10% for rev-vdW-DF2, 12% for ωB97M-V, 15% for RPBE-D3 and 17% for HSE06-D3. In 70 random cases, two searches that were at least as thorough as this one differed by over 0.05 eV in five (by up to 1.2 eV, or about 50%), and in a sixth only one of them found a minimum with the molecule whole. So a lower structure is missed in a few per cent or more. In 25 cases, 1.3 to 2 times the area moved the energy by 0.02 eV on average (1%), and 0.19 at most. In 27 cases on nine crystalline faces, a slab half as thick again moved it by 0.01 eV on average (1%) and 0.08 at most, but on rutile TiO₂(110) the thickness moved it by up to 0.3 eV (12%).", "adsorption_energy_eV": {"r²SCAN+rVV10": -0.51, "rev-vdW-DF2": -0.46, "RPBE-D3": -0.51, "HSE06-D3": -0.7, "ωB97M-V": -0.62}, "agreement": "The 5 functionals agree on the sign. They span 0.24 eV, or 47% of r²SCAN+rVV10's value.", "log10_of_the_desorption_rate_per_s": {"about": "Only an estimate, which takes the binding energy for the barrier. Its prefactor of 1e16 per second is assumed, and could be off by two or three powers of ten. Each 0.1 eV of error in the energy is about another, and r²SCAN+rVV10 mostly binds too strongly, so the true rate is probably higher, and may lie outside the range. A reaction may come first.", "150 °C": {"r²SCAN+rVV10": 10, "range_over_the_functionals": [8, 11]}, "300 °C": {"r²SCAN+rVV10": 12, "range_over_the_functionals": [10, 12]}}, "in_r²SCAN+rVV10": {"geometry": {"about": "A bond here is a distance within 0.4 Å of the sum of two covalent radii, or 0.3 Å with H.", "binding": "No atom of it is within bonding distance of the surface, and it has no ordinary hydrogen bond.", "pair_that_comes_nearest_to_a_bond_ang": {"adsorbate C to surface Se": 3.4}, "height_of_its_lowest_C_over_the_outermost_Se_ang": 3.11, "largest_move_in_the_slab_but_for_H_ang": {"W": 0.02}, "shortest_distance_to_its_periodic_images_ang": 8.85}, "parts_of_the_energy_eV": {"straining_the_slab": 0.0, "straining_the_adsorbate": 0.0, "joining_the_two_in_those_shapes": -0.51}, "rVV10's_term_within_the_whole_eV": -0.35, "bader_charges_e": {"net_on_the_adsorbate's_atoms": 0.03}, "dipole_of_the_free_adsorbate_debye": 0.0, "shift_of_the_vacuum_level_on_adsorption_eV": -0.18, "other_relaxed_structures": [{"binding": "No atom of it is within bonding distance of the surface, and it has no ordinary hydrogen bond.", "energy_from_the_same_zero_eV": -0.44}], "structure": {"about": "In Å, from the slab's nearest atom, with z along the outward normal.", "cell_ang": [[13.2, 0.0, 0.0], [-6.6, 11.431, 0.0], [0.0, 0.0, 24.0]], "adsorbate": ["Mg 1.34 -2.92 5.17", "C 1.84 -1.90 7.19", "C 2.40 -3.21 7.21", "C 1.33 -4.14 7.14", "C 0.12 -3.41 7.07", "C 0.43 -2.02 7.10", "H 2.40 -0.98 7.24", "H 3.45 -3.45 7.28", "H 1.42 -5.21 7.15", "H -0.88 -3.83 7.03", "H -0.27 -1.21 7.08", "C 1.68 -4.09 3.18", "C 0.39 -3.49 3.11", "C 0.57 -2.08 3.14", "C 1.96 -1.81 3.22", "C 2.65 -3.05 3.24", "H 1.88 -5.15 3.16", "H -0.55 -4.01 3.04", "H -0.22 -1.34 3.09", "H 2.42 -0.83 3.24", "H 3.72 -3.18 3.28"], "nearest_atoms_of_the_slab": ["Se 0.00 0.00 0.00", "Se 1.65 -2.85 -0.01", "Se -1.65 -2.85 0.00", "Se 3.30 0.00 0.00", "Se 3.30 -5.71 0.00", "Se 4.94 -2.85 0.00", "Se 0.00 -5.71 0.00", "Se -3.30 -5.71 0.01", "Se -3.30 0.00 0.00", "Se 1.65 -8.57 0.00"]}}, "orbital_levels_from_the_vacuum_eV": {"about": "A thin slab's edges differ from a thick crystal's, and may be those of either face. An empty level within 1.2 eV of the vacuum is left out.", "r²SCAN+rVV10": {"clean_slab_over_the_whole_zone": {"highest_filled": -5.35, "lowest_empty": -3.65}, "free_adsorbate": {"highest_filled": -5.53}, "clean_slab_on_the_mesh": {"highest_filled": -5.4, "lowest_empty": -3.58}, "with_the_adsorbate_on_the_mesh": {"highest_filled": -5.22, "lowest_empty": -3.4, "shares_of_those_on_the_adsorbate": [0.0, 0.0]}}, "HSE06": {"clean_slab_over_the_whole_zone": {"highest_filled": -5.48, "lowest_empty": -3.44}, "free_adsorbate": {"highest_filled": -5.96}, "clean_slab_on_the_mesh": {"highest_filled": -5.54, "lowest_empty": -3.36}, "with_the_adsorbate_on_the_mesh": {"highest_filled": -5.38, "lowest_empty": -3.2, "shares_of_those_on_the_adsorbate": [0.0, 0.0]}}}, "runs_below": "They are those on the slab with its adsorbate, and any that ran out of memory. The references' had like inputs, and are left out with their warnings. The first steps were stopped after six on purpose, which the DFT code can call a failure.", "run_times": ["relaxations with a learned potential, and not DFT (69 atoms): 34 s on one shared H100.", "search for poses with the learned potential PET-MAD-S 1.6.0 and D3, 2 runs (69 atoms): 790 to 884 s each on 16 vCPUs (AMD EPYC).", "r²SCAN+rVV10 first steps from several poses in the DFT code, 4 runs (69 atoms): 397 to 973 s each on 8 vCPUs (AMD EPYC).", "r²SCAN+rVV10 relaxation, 4 runs (69 atoms): 81 to 153 s each on 8 vCPUs (AMD EPYC, Intel Xeon).", "r²SCAN+rVV10 single point, 2 runs (69 atoms): 407 to 494 s each on 16 vCPUs (AMD EPYC).", "rev-vdW-DF2 and RPBE single points (69 atoms): 78 s on 8 vCPUs (AMD EPYC).", "run in the DFT code that needed more memory, 2 runs: 1,160 to 3,448 s each on 8 vCPUs (Intel Xeon).", "HSE06 single point (69 atoms): 779 s on 16 vCPUs (AMD EPYC).", "ωB97M-V single point (69 atoms): 9,853 s on 16 vCPUs (Intel Xeon)."]}